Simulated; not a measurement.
{"material": "amorphous SiO₂/largely crystalline HfO₂ with an oxide layer of 75% B and 25% Pm", "family": "dipole layers between amorphous silica and largely crystalline hafnia", "design": {"dopant": "B", "codopant": "Pm", "share": 25}, "added_cations_1e14_per_cm2": {"B": 5.44, "Pm": 1.81}, "method": "Learned potentials made this structure. NEP89 quenched the two films, and PET-MAD relaxed them, and then, with every mass set to 25 u, melted the middle of the stack at 5000 K, held it at 3200 K for 4.5 ps, cooled it to 1400 K in 9 ps and then to 100 K, and relaxed it. r²SCAN in our DFT code at 500 eV (PAW, Γ point, dipole correction) then relaxed it for up to 12 steps, towards 0.12 eV/Å. Atoms tagged 0 stayed where the potentials put them, and those tagged 2 moved as one body. The undoped stacks' and crystalline oxides' values were calculated beforehand in our DFT code, with the same PAW files. A threshold shift is the vacuum step of a blank, which is the same stack with a layer of HfO₂, less this stack's. The learned potential is poor for open 4f shells, so it melted La in place of Pm, and only the DFT relaxation tells the two apart. There Pm is trivalent, with its 4f electrons held in the core, so their levels are left out of the gap.", "check_against_measurements": "This method missed its check: for six elements, differences between mean shifts were 0.32 V off, where 0.25 was allowed and predicting no change gives 0.44. That supports a large change's direction, and not its size. The other quantities are unchecked. No measured shift was compared for B. No measured shift was compared for Pm.", "limits": "There is no silicon channel, gate metal or fixed charge, and the layer was put at the interface by hand. The potentials have no explicit long-range electrostatics. PET-MAD's energies favour large dipoles more than r²SCAN's do, so it probably exaggerates differences between layers. The slab's free faces can set its gap. The melt's height is fixed by an assumed volume for each oxide, which the added thickness mostly repeats.", "note": "This is one small glass. Its step scatters from glass to glass by 0.6 to 1.2 V, depending on the layer, so only the mean of many is a prediction. A state's shares are as our DFT code divides it among the atoms, and another division would give other shares.", "caution": "Some of these results are doubtful; see the notes after them.", "zero_of_the_shifts": "The blank only adds HfO₂ to HfO₂, which should shift nothing, yet its vacuum step lies 0.26 ± 0.05 V from that of the stack with no layer, for an unknown cause. So the zero of these shifts is unsure by about that much, and those from the blank were mostly more negative than the measured ones.", "threshold_shift_of_all_cells_V": {"mean": -0.311, "standard_error": 0.077, "cells": 128, "mean_from_the_stack_with_no_layer": -0.047}, "r2SCAN": {"vacuum_step_hafnia_less_silica_eV": -0.961, "slab_gap_eV": 4.418, "highest_filled_state_shares": {"O": 0.95, "Si": 0.0, "Hf": 0.05, "B": 0.0, "Pm": 0.0}, "lowest_empty_state_shares": {"O": 0.44, "Si": 0.0, "Hf": 0.52, "B": 0.01, "Pm": 0.03}, "threshold_shift_V": -0.662, "largest_force_left_eV_per_angstrom": 0.915, "dopants": {"B": {"effective_coordination_number": 2.98, "oxygen_bond_angstrom": 1.373, "share_of_its_oxygens_on_Si": 0.0, "share_of_its_oxygens_on_Hf": 0.73}, "Pm": {"effective_coordination_number": 6.19, "oxygen_bond_angstrom": 2.425, "share_of_its_oxygens_on_Si": 0.08, "share_of_its_oxygens_on_Hf": 0.92}}, "Si_O_Si_bridges": 48, "oxygens_on_one_Si": 1, "O_O_bonds": 0}, "structure_from_the_learned_potentials": {"cell_angstrom": [10.5, 10.5, 29.0], "elements": "O Si O Si O O O Si Si Si Si O O O O O O O Si O O O O O O O O Si Si O O O Si Si Si Si O O O O O Si O Si Si O O Si O O O Si Si Si O O Si O O O O O O O O O O Si Si O O Si O O O O Hf O Hf O Hf O O O O O O O Hf O O O O Hf O Hf Hf Hf Hf Hf O O O O O O O O Hf Hf O O O O O O O O Hf Hf O O Hf O Hf O O Hf O Hf O Hf O O Hf O Hf O Hf Hf O Hf O O O B O B O O B O B O O O B Pm O B O Pm O O", "tags": "11100011011101111000110011011101001011001111000111100000000100000100000112211211111112122112122122112222121111211122211212222222211211212212112211111111111111111111", "positions_angstrom": [[8.329, 5.389, 12.196], [3.443, 2.241, 12.161], [6.478, 2.324, 10.127], [8.991, 2.382, 6.484], [5.299, 9.043, 7.383], [9.316, 6.219, 5.398], [2.437, 1.143, 12.862], [8.895, 0.852, 11.618], [4.609, 7.704, 7.966], [2.118, 4.859, 11.488], [6.357, 2.389, 11.75], [1.788, 0.123, 10.506], [9.418, 9.768, 7.746], [10.398, 1.336, 12.046], [7.144, 5.29, 9.884], [2.989, 6.26, 11.479], [4.372, 5.155, 9.639], [3.86, 3.095, 8.272], [1.38, 1.75, 6.843], [6.755, 5.609, 5.391], [2.9, 3.766, 12.446], [4.507, 7.703, 9.604], [10.026, 8.776, 5.397], [5.055, 3.831, 6.132], [6.256, 3.948, 12.103], [8.762, 1.118, 10.024], [8.08, 2.36, 7.838], [4.393, 6.442, 10.632], [9.771, 5.816, 11.582], [9.93, 7.301, 12.172], [10.437, 7.407, 7.596], [7.664, 1.622, 12.363], [5.292, 5.45, 6.064], [2.692, 6.386, 6.415], [2.72, 0.998, 9.527], [8.342, 5.941, 9.024], [5.675, 6.412, 11.646], [9.678, 5.706, 9.956], [0.071, 2.704, 6.757], [8.96, 0.892, 5.78], [1.98, 4.336, 9.946], [1.253, 0.414, 12.005], [0.606, 5.018, 12.064], [10.092, 8.773, 11.612], [9.948, 10.167, 6.248], [8.339, 5.241, 7.583], [8.464, 3.611, 5.565], [7.502, 1.548, 9.111], [8.814, 9.748, 11.856], [0.821, 9.428, 12.469], [8.588, 9.961, 15.045], [4.161, 2.634, 6.75], [5.199, 0.071, 7.898], [8.218, 5.172, 5.964], [0.951, 0.298, 6.245], [2.693, 2.35, 6.078], [10.4, 7.28, 5.965], [2.547, 5.174, 7.508], [3.906, 0.121, 8.877], [10.337, 8.683, 9.999], [8.208, 7.57, 8.865], [5.4, 6.366, 7.431], [3.919, 6.022, 5.381], [6.625, 0.3, 8.606], [1.715, 1.569, 8.407], [3.333, 2.09, 10.556], [4.995, 1.237, 6.772], [9.597, 8.398, 8.596], [3.162, 4.442, 8.836], [3.12, 7.67, 7.309], [1.366, 6.71, 5.564], [6.866, 5.295, 11.488], [5.398, 2.736, 19.915], [1.808, 9.716, 23.615], [1.809, 6.218, 23.619], [2.533, 6.32, 19.173], [4.167, 4.413, 19.411], [1.806, 2.715, 23.615], [6.706, 9.778, 18.284], [0.176, 6.308, 20.073], [3.805, 0.86, 19.481], [5.127, 0.923, 17.982], [7.773, 0.956, 18.03], [0.608, 4.914, 18.349], [4.855, 7.735, 17.7], [4.213, 4.468, 21.606], [8.232, 6.225, 19.407], [9.463, 4.474, 21.604], [2.959, 7.966, 23.191], [5.34, 9.601, 19.87], [8.118, 9.736, 19.816], [9.466, 7.966, 21.606], [2.889, 2.734, 19.81], [2.955, 0.966, 23.188], [6.734, 0.968, 21.802], [1.44, 2.919, 18.418], [0.373, 9.716, 22.086], [5.624, 6.218, 22.09], [3.981, 7.801, 19.532], [9.251, 7.984, 19.416], [9.46, 0.972, 21.603], [1.488, 4.468, 21.801], [9.499, 9.72, 23.554], [9.497, 2.72, 23.555], [8.116, 2.757, 19.821], [9.501, 6.218, 23.561], [0.59, 7.552, 18.215], [5.549, 4.414, 17.972], [1.326, 9.547, 17.946], [9.276, 4.519, 19.437], [6.738, 4.469, 21.8], [4.993, 1.823, 12.472], [0.152, 2.712, 19.991], [3.703, 2.714, 14.984], [4.209, 0.967, 21.605], [7.06, 6.217, 23.618], [4.25, 9.719, 23.563], [2.822, 9.492, 19.43], [6.735, 2.741, 18.287], [8.205, 0.968, 23.187], [6.434, 9.93, 16.166], [4.25, 6.215, 23.559], [8.209, 7.967, 23.189], [1.493, 7.967, 21.799], [2.956, 4.465, 23.189], [7.057, 2.72, 23.616], [6.74, 7.966, 21.801], [5.62, 2.719, 22.089], [7.059, 9.716, 23.616], [9.211, 1.018, 19.498], [5.696, 7.215, 15.173], [5.621, 9.716, 22.09], [10.301, 9.884, 16.701], [8.175, 4.14, 17.74], [0.37, 2.718, 22.086], [2.848, 6.007, 15.376], [8.207, 4.468, 23.189], [1.484, 0.967, 21.799], [3.803, 7.615, 15.937], [0.372, 6.219, 22.09], [5.156, 6.179, 19.987], [2.604, 4.084, 15.704], [4.215, 7.973, 21.608], [4.247, 2.717, 23.558], [0.125, 9.872, 19.69], [9.581, 0.031, 15.768], [9.913, 1.34, 15.415], [5.615, 8.37, 14.444], [10.24, 1.865, 17.73], [7.922, 8.222, 17.819], [6.57, 3.523, 15.518], [6.774, 4.692, 15.144], [10.463, 2.087, 16.39], [2.702, 9.163, 16.521], [3.036, 3.998, 17.6], [2.302, 1.023, 17.953], [7.274, 9.67, 15.107], [4.282, 0.686, 15.759], [4.353, 8.938, 14.431], [1.069, 6.272, 18.912], [0.9, 3.076, 16.151], [6.953, 6.146, 17.196], [6.727, 9.044, 14.005], [6.382, 2.38, 16.053]]}, "structure_after_r2SCAN": {"cell_angstrom": [10.5, 10.5, 29.0], "elements": "O Si O Si O O O Si Si Si Si O O O O O O O Si O O O O O O O O Si Si O O O Si Si Si Si O O O O O Si O Si Si O O Si O O O Si Si Si O O Si O O O O O O O O O O Si Si O O Si O O O O Hf O Hf O Hf O O O O O O O Hf O O O O Hf O Hf Hf Hf Hf Hf O O O O O O O O Hf Hf O O O O O O O O Hf Hf O O Hf O Hf O O Hf O Hf O Hf O O Hf O Hf O Hf Hf O Hf O O O B O B O O B O B O O O B Pm O B O Pm O O", "tags": "11100011011101111000110011011101001011001111000111100000000100000100000112211211111112122112122122112222121111211122211212222222211211212212112211111111111111111111", "positions_angstrom": [[8.284, 5.251, 12.153], [3.46, 2.177, 12.385], [6.478, 2.33, 10.066], [8.991, 2.382, 6.484], [5.299, 9.043, 7.383], [9.316, 6.219, 5.398], [2.449, 0.912, 12.854], [8.939, 0.886, 11.541], [4.609, 7.704, 7.966], [2.053, 4.866, 11.448], [6.341, 2.328, 11.679], [1.811, 0.024, 10.445], [9.418, 9.768, 7.746], [10.462, 1.306, 11.94], [7.117, 5.308, 9.864], [2.959, 6.245, 11.457], [4.364, 5.149, 9.64], [3.86, 3.095, 8.272], [1.38, 1.75, 6.843], [6.755, 5.609, 5.391], [2.726, 3.747, 12.459], [4.498, 7.697, 9.602], [10.026, 8.776, 5.397], [5.055, 3.831, 6.132], [6.123, 3.888, 12.011], [8.803, 1.164, 9.955], [8.08, 2.36, 7.838], [4.367, 6.438, 10.624], [9.695, 5.796, 11.574], [9.726, 7.293, 12.151], [10.437, 7.407, 7.596], [7.717, 1.677, 12.281], [5.292, 5.45, 6.064], [2.692, 6.386, 6.415], [2.732, 1.019, 9.567], [8.342, 5.941, 9.024], [5.645, 6.385, 11.64], [9.666, 5.683, 9.946], [0.071, 2.704, 6.757], [8.96, 0.892, 5.78], [1.955, 4.33, 9.919], [1.262, 0.304, 11.932], [0.563, 5.067, 12.058], [10.015, 8.743, 11.579], [9.948, 10.167, 6.248], [8.339, 5.241, 7.583], [8.464, 3.611, 5.565], [7.507, 1.547, 9.088], [8.785, 9.784, 11.717], [0.759, 9.351, 12.435], [8.696, 9.682, 14.473], [4.161, 2.634, 6.75], [5.199, 0.071, 7.898], [8.218, 5.172, 5.964], [0.951, 0.298, 6.245], [2.693, 2.35, 6.078], [10.4, 7.28, 5.965], [2.547, 5.174, 7.508], [3.906, 0.121, 8.877], [10.358, 8.623, 9.988], [8.208, 7.57, 8.865], [5.4, 6.366, 7.431], [3.919, 6.022, 5.381], [6.625, 0.3, 8.606], [1.715, 1.569, 8.407], [3.268, 2.068, 10.697], [4.995, 1.237, 6.772], [9.597, 8.398, 8.596], [3.162, 4.442, 8.836], [3.12, 7.67, 7.309], [1.366, 6.71, 5.564], [6.81, 5.236, 11.461], [5.408, 2.56, 19.135], [1.85, 9.589, 22.856], [1.851, 6.091, 22.86], [2.616, 6.15, 18.42], [4.18, 4.314, 18.643], [1.848, 2.588, 22.856], [6.738, 9.638, 17.545], [0.243, 6.185, 19.302], [3.848, 0.787, 18.728], [5.106, 0.742, 17.17], [7.782, 0.832, 17.308], [0.662, 4.803, 17.568], [4.89, 7.649, 16.979], [4.255, 4.341, 20.847], [8.288, 6.113, 18.682], [9.504, 4.346, 20.846], [3.001, 7.84, 22.432], [5.398, 9.476, 19.13], [8.176, 9.6, 19.045], [9.508, 7.839, 20.847], [2.915, 2.661, 19.055], [2.997, 0.839, 22.429], [6.776, 0.842, 21.043], [1.486, 2.82, 17.638], [0.415, 9.589, 21.327], [5.666, 6.09, 21.331], [4.034, 7.68, 18.812], [9.308, 7.871, 18.649], [9.501, 0.845, 20.844], [1.53, 4.341, 21.042], [9.541, 9.593, 22.795], [9.539, 2.593, 22.796], [8.166, 2.625, 19.089], [9.543, 6.091, 22.802], [0.725, 7.432, 17.462], [5.57, 4.296, 17.235], [1.425, 9.437, 17.255], [9.34, 4.392, 18.693], [6.78, 4.342, 21.041], [5.051, 1.617, 12.365], [0.211, 2.594, 19.235], [3.872, 2.576, 14.143], [4.251, 0.84, 20.846], [7.102, 6.09, 22.86], [4.292, 9.592, 22.804], [2.891, 9.375, 18.71], [6.789, 2.628, 17.559], [8.246, 0.841, 22.428], [6.477, 9.819, 15.397], [4.292, 6.088, 22.8], [8.251, 7.84, 22.431], [1.535, 7.84, 21.04], [2.997, 4.338, 22.43], [7.099, 2.593, 22.858], [6.782, 7.839, 21.042], [5.662, 2.592, 21.33], [7.101, 9.589, 22.857], [9.266, 0.899, 18.735], [5.689, 6.95, 14.583], [5.663, 9.59, 21.331], [10.276, 9.883, 16.221], [8.184, 4.064, 17.053], [0.412, 2.591, 21.327], [2.799, 5.904, 14.742], [8.249, 4.341, 22.43], [1.526, 0.84, 21.04], [3.807, 7.498, 15.248], [0.414, 6.092, 21.331], [5.217, 6.06, 19.223], [2.644, 3.956, 14.872], [4.257, 7.846, 20.849], [4.289, 2.59, 22.799], [0.189, 9.742, 18.981], [9.584, -0.091, 15.191], [9.85, 1.198, 14.74], [5.73, 8.076, 13.806], [10.185, 1.959, 16.965], [7.936, 8.073, 17.07], [6.814, 3.494, 14.886], [7.132, 4.67, 14.605], [10.457, 2.026, 15.622], [2.809, 9.162, 15.76], [3.096, 3.825, 16.766], [2.27, 0.909, 17.285], [7.38, 9.41, 14.435], [4.428, 0.446, 14.984], [4.515, 8.757, 13.736], [1.14, 6.14, 18.143], [0.968, 2.917, 15.29], [6.942, 6.017, 16.602], [6.914, 8.636, 13.399], [6.505, 2.34, 15.333]]}, "notes_on_the_results": {"known_limit": "Where our DFT code holds a lanthanide's 4f shell in the core, it uses pslibrary's PAW files with an added f projector. That projector was set by agreement with VASP, so a repeat in VASP isn't wholly independent. "}, "run_times": ["melt and quench of 2 cells with the learned potential PET-MAD, 64 runs (164 atoms): 3,337 to 7,454 s each on 4 vCPUs (AMD EPYC).", "r²SCAN relaxation in our DFT code, 128 runs (164 atoms): 127 to 736 s each on 16 vCPUs (AMD EPYC, Intel Xeon).", "HSE06 single point in our DFT code, 4 runs (164 atoms): 388 to 731 s each on 16 vCPUs (AMD EPYC, Intel Xeon)."]}